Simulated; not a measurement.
{"formula": "Sc2MgCo9", "space_group": "R-3m", "property": "orbital make-up of the electronic states", "method": {"name": "r²SCAN, with Löwdin's projections of the states", "program": "our DFT code", "known_error": "In our tests on 61 crystals, our DFT code and VASP agreed within 0.05 eV on a centre and 1 point on a share nine times in ten, but another choice of orbitals often changes a share by 10 to 60% of itself, and typically moves a centre by 0.1 eV, or by 0.3 for an early metal's d and 0.7 for a metal's p."}, "notes": ["Our DFT code projects the states on free atoms' orbitals, made orthogonal by Löwdin's method, and our own script averages over energy, so counts and shares are approximate.", "A shell's centre is the mean energy of the middle 80% of its filled states, over all its element's atoms, and its marks are the means around their 10% and 90% points. Its count includes its share of the bonds, so a formally empty shell has one too.", "Energies are from the Fermi level, and states are counted down to −12 eV, or −17 for Sc 3d. A shell may have gaps between its marks, so its centre is a mean and needn't be a level. Weight in a distant band can pull a mark far out, and the centre too.", "Densities of states are of both spins, and are converged to about 5%, except beside narrow peaks and in dips. Those at the Fermi level are averaged over about 0.1 eV, so beside a steep edge they take in its tail.", "The rest of the states lies in shells that aren't named, such as most elements' outer s, or in no orbital, as between the atoms. Most metals' empty p shells aren't projected on, so their neighbours' counts and shares take in part of that weight.", "The d shell of Sc is wide enough to take in part of the neighbours' states, so its weight in the filled states and at the Fermi level can be too high.", "The remaining notes are on the crystal's structure and ground state.", "r²SCAN puts the magnetic metals Cr, Fe and Co too low in energy beside many of their compounds, so one that has been made can seem unstable, most of all where that element is among its competing phases.", "r²SCAN can give a metal moments that are too large, or that the real one lacks, and can choose the wrong order."], "values": {"filled_shells": {"Sc 3d": {"electrons_per_atom": 2.0, "centre_eV": -2.32, "lower_mark_eV": -4.6, "upper_mark_eV": -0.6}, "Co 3d": {"electrons_per_atom": 7.8, "centre_eV": -2.82, "lower_mark_eV": -4.6, "upper_mark_eV": -1.1}}, "states_at_the_fermi_level_per_eV_per_atom": 0.78, "mean_states_per_eV_per_atom_in_ranges_from_the_fermi_level": {"−1.5 to 0 eV": 0.76, "−0.3 to 0 eV": 0.72, "0 to 0.3 eV": 1.1, "0 to 1.5 eV": 1.05}, "shares_at_the_fermi_level_percent": {"Co 3d": 77, "Sc 3d": 10, "the rest": 14}, "states_at_the_fermi_level_per_eV_per_atom_of_its_element": {"Sc 3d": 0.45, "Co 3d": 0.8}}, "structure": {"cell": {"a": 4.868, "c": 23.274}, "sites": [["Sc", "6c", 0, 0, 0.1404], ["Mg", "3a", 0, 0, 0], ["Co", "3b", 0, 0, 0.5], ["Co", "6c", 0, 0, 0.3339], ["Co", "18h", 0.1653, 0.8347, 0.2497]], "relaxed_in": "r²SCAN", "starting_structure": "a calculated one from the Alexandria database"}, "ground_state": {"method": "r²SCAN", "program": "our DFT code", "energy_above_hull_meV_per_atom": 51, "magnetic_order": "ferromagnetic"}, "notes_on_the_results": {"notes": ["Within 1.5 eV of the Fermi level the density of states, per eV and atom and averaged over about 0.1 eV, is highest (1.38) at +0.30 eV. Within 1.5 eV of the Fermi level it is lowest (0.48) at −0.70 eV."]}, "run_times": {"this_property": ["Our DFT code, r²SCAN single point with density of states (12 atoms, 9×9×9 k-mesh, 16×16×16 k-mesh for the density of states, spin-polarised): 3.3 min on 16 vCPUs (Intel Xeon)."]}}